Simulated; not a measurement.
{"material": "amorphous Si₅₁La₃₆Al₁₃ oxide", "nominal_atomic_percent": {"Al": 4.72, "La": 13.07, "O": 63.7, "Si": 18.51}, "how_its_cells_were_made": "The learned potential PET-MAD-S 1.6 cooled 6 melts of about 101 atoms (starting temperature 3900 to 4200 K) at 85 to 93 K/ps, with its pressure corrected to DFT's, to 45% of their starting temperature, and then to 300 K in a few ps. VASP, in r²SCAN+rVV10 without spin, then relaxed each glass's atoms and volume at 0 K. Springs kept the hot anions from pairing. So fast a quench leaves more disorder than a real glass has, and the composition may really crystallise or unmix.", "cell": "Number 3 of 6. One cell's values scatter about the glass's.", "atoms_in_the_cell": {"Al": 4, "La": 14, "O": 65, "Si": 19}, "structure": {"method": "A learned potential's quench, last relaxed in r²SCAN+rVV10 by our DFT code.", "cubic_cell_side_angstrom": 11.327, "positions_angstrom": {"Al": [[8.98, 2.7, 6.05], [10.18, 6.85, 0.11], [11.11, 9.0, 4.67], [9.07, 5.27, 4.41]], "La": [[5.84, 1.36, 11.24], [3.23, 6.81, 7.18], [3.12, 10.59, 5.12], [8.21, 1.93, 3.1], [6.06, 4.92, 3.27], [3.18, 10.61, 0.86], [7.2, 11.02, 6.32], [4.7, 2.87, 6.07], [7.14, 5.87, 6.97], [6.9, 8.84, 0.34], [3.19, 7.59, 3.18], [1.24, 3.51, 4.24], [2.77, 3.96, 0.49], [10.66, 4.56, 8.79]], "O": [[4.64, 3.21, 10.21], [4.56, 0.9, 4.17], [9.35, 10.86, 10.29], [9.11, 2.53, 7.78], [6.01, 2.39, 2.53], [0.23, 0.98, 7.26], [0.18, 6.71, 10.26], [3.79, 3.34, 3.61], [3.12, 8.22, 5.45], [9.39, 11.05, 6.44], [10.7, 0.99, 0.73], [10.77, 5.41, 3.99], [3.03, 8.2, 0.79], [4.97, 0.71, 7.24], [7.94, 11.07, 3.87], [5.86, 4.72, 5.52], [7.2, 4.08, 0.59], [6.0, 5.47, 10.03], [4.83, 8.06, 10.27], [4.46, 9.65, 8.09], [0.47, 3.26, 10.82], [0.34, 3.75, 6.66], [5.48, 7.35, 7.8], [0.5, 7.77, 7.86], [1.63, 5.21, 8.35], [2.45, 8.03, 9.49], [0.19, 9.32, 10.03], [10.19, 8.13, 5.86], [7.61, 8.66, 2.89], [10.28, 1.78, 5.08], [4.06, 0.26, 9.91], [3.74, 1.6, 1.54], [2.55, 0.0, 7.71], [9.57, 9.02, 8.34], [8.82, 3.15, 10.09], [10.72, 6.81, 1.73], [6.77, 3.64, 8.44], [6.86, 9.24, 9.29], [2.71, 4.58, 5.97], [5.52, 7.28, 3.65], [5.42, 10.54, 0.83], [1.67, 5.61, 2.69], [2.94, 9.87, 3.01], [10.1, 9.52, 3.41], [8.08, 1.3, 0.67], [0.92, 2.74, 2.01], [6.78, 8.85, 5.47], [8.94, 4.45, 5.95], [9.31, 5.43, 10.96], [0.43, 10.59, 5.26], [9.48, 6.44, 7.84], [9.28, 8.28, 10.91], [9.76, 3.35, 1.23], [6.76, 6.64, 1.0], [2.37, 2.66, 7.91], [0.75, 7.76, 3.83], [2.22, 1.59, 5.6], [4.55, 4.7, 7.9], [8.24, 4.2, 3.33], [3.18, 5.89, 10.72], [7.14, 1.17, 9.21], [4.84, 4.91, 1.19], [7.45, 1.98, 5.51], [7.87, 6.6, 4.57], [8.83, 10.37, 1.42]], "Si": [[9.27, 0.26, 0.41], [9.87, 9.39, 9.87], [5.5, 8.6, 8.82], [4.09, 11.24, 8.35], [10.74, 0.39, 5.95], [0.83, 7.93, 9.45], [1.78, 1.33, 7.15], [11.18, 2.58, 0.82], [7.92, 2.49, 8.86], [1.81, 4.08, 7.24], [6.13, 5.35, 0.32], [3.38, 7.44, 10.74], [6.91, 7.9, 4.19], [8.75, 4.01, 0.14], [4.48, 1.98, 2.96], [8.65, 9.93, 3.0], [5.34, 4.22, 9.18], [10.21, 7.82, 7.41], [0.27, 6.42, 3.0]]}}, "density": {"method": "The volume that VASP's r²SCAN+rVV10 gave after the learned potential's quench.", "known_error": "It was 4% from the measured density (root mean square) in 45 oxide glasses and dense films.", "g_per_cm3": 4.14}, "thermal_conductivity": {"method": "Calculated by the harmonic theory of Allen and Feldman, in r²SCAN+rVV10 without spin, by our plane-wave PAW DFT code. That relaxed the cell's atoms again at its volume, to 0.003 eV/Å, and found its force constants by perturbation theory, at 500 eV and Γ. They were interpolated to 4×4×4 wavevectors, with the long-ranged forces of the Born charges. A mode's diffusivity sums its couplings to the others by the heat flux, and we gave that sum's delta function a Gaussian's standard deviation of 1.2 meV, which is four spacings of the lower half of the modes. The modes have Bose–Einstein statistics, and the structure is frozen at every temperature. Anharmonicity, the long free paths of sound waves, any electrons' heat and a film's interfaces are left out.", "known_error": "It usually reads low, and it failed its check on films. For about 55 bulk oxide glasses at room temperature, it gave a median 0.8 of the measured value, and 0.65 to 1.1 for eight in ten. About a quarter of those were measured as diffusivities, which we multiplied by our own heat capacities. For 19 oxide and nitride films the median was 0.8 too, but that range was 0.5 to 1.6, and it predicted the changes between one laboratory's films no better than assuming none. In–Zn and In–Ga–Zn oxides read 0.45 to 0.75, and no oxide of Hf or Zr could be checked. Other temperatures are nearly unchecked, and the cold values can be much lower still, as Si₃N₄'s was at 100 K.", "at_300_k_w_per_m_k": 0.663, "along_x_y_and_z_at_300_k_w_per_m_k": [0.569, 0.733, 0.687], "by_temperature_w_per_m_k": {"100 K": 0.356, "150 K": 0.478, "200 K": 0.561, "250 K": 0.62, "300 K": 0.663, "400 K": 0.72, "500 K": 0.754, "600 K": 0.776}}, "dielectric_response": {"method": "Perturbation theory in r²SCAN+rVV10 by our DFT code, on a shifted 2×2×2 mesh, with the ions' part from the harmonic modes at Γ. One soft mode can dominate that part in a cell.", "known_error": "These weren't themselves checked against measurements. In 356 oxide cells both constants were a median 2% above those of a method in VASP, whose static constant erred by about 25% against measured oxides. That one was 1.6 to 1.8 times too high for five of nine films with much La or Zr, and only 0.4 to 0.6 of the four highest measured constants, those of Nb₂O₅, SrTa₂O₆, LaLuO₃ and a bismuth borate.", "electronic_dielectric_constant": 3.04, "static_dielectric_constant": 11.7, "mean_born_charges_e": {"Al": 2.76, "La": 3.96, "O": -1.95, "Si": 3.17}}, "run_times": ["r²SCAN+rVV10 relaxation, perturbation theory with a field and Allen–Feldman sums in our DFT code (102 atoms): 548 s on 16 vCPUs (AMD EPYC)."]}